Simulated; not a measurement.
{"formula": "ZnGa4As4S", "space_group": "R3m", "property": "surface energy and band edges", "of": {"face": "(0 1 -1 20)", "terminations": ["ZnGa4As4S, with ZnGa4As4S at 1.99 Å beneath it as cut", "ZnGa4As4S, with ZnGa4As4S at 1.99 Å beneath it as cut"]}, "method": {"name": "r²SCAN on a slab, with HSE06 for the band edges that are marked so", "program": "dft", "known_error": "In our tests on ten faces, ionisation energies were on average 0.4 eV off in HSE06 and 0.8 in r²SCAN, and up to 1.1 and 1.7 too low (MgO), and seven faces' affinities 0.3 and 0.4 eV off on average, and up to 0.9 and 1.2; the surface energy is untested."}, "notes": ["The cut breaks 6.3 Ga–As (2.43 to 2.47 Å), 0.9 Ga–S (2.32 Å), 0.9 Zn–As (2.41 Å) and 0.9 Zn–S (2.44 Å) bonds per nm², for the two new faces together.", "The slab's two sides end in the same planes, but their atoms may lie differently, so its energy and stress are their means, and any pair of numbers has one for each.", "The slab is bare and stoichiometric. A learned potential (PET-OMat) chose its cut and starting positions, from which r²SCAN relaxed it, with its middle held. A reconstruction may have been missed."], "structure": {"cell": {"a": 3.977, "c": 48.6}, "sites": [["Zn", "3a", 0, 0, 0], ["Ga", "3a", 0, 0, 0.1994], ["Ga", "3a", 0, 0, 0.3978], ["Ga", "3a", 0, 0, 0.6003], ["Ga", "3a", 0, 0, 0.7985], ["As", "3a", 0, 0, 0.1486], ["As", "3a", 0, 0, 0.5496], ["As", "3a", 0, 0, 0.7477], ["As", "3a", 0, 0, 0.9505], ["S", "3a", 0, 0, 0.3501]], "relaxed_in": "r²SCAN", "starting_structure": "a calculated one, made by putting other elements into a structure from the Materials Project or the Crystallography Open Database and relaxing it with the learned potential PET-OMat", "slab": {"atoms": 90, "thickness_A": 17.9, "surface_cell": {"a": 3.98, "b": 28.1, "gamma": 90.0}}}, "values": {"mean_surface_energy_J_per_m2": 0.67, "ionisation_energy_eV": [5.18, 4.97], "electron_affinity_eV": [4.14, 3.93], "ionisation_energy_hse06_eV": [5.36, 5.14], "electron_affinity_hse06_eV": [3.94, 3.71], "mean_tensile_surface_stress_averaged_over_directions_N_per_m": 0.6, "outer_atoms_move_out_from_slab_middle_A": [{"As": 0.27, "Ga": -0.4, "Zn": -0.59, "S": -0.05}, {"As": 0.25, "Ga": -0.44, "Zn": -0.45, "S": 0.03}]}, "ground_state": {"method": "r²SCAN", "program": "dft", "energy_above_hull_meV_per_atom": 22, "magnetic_order": "none"}, "notes_on_the_results": {"notes": ["The remaining notes are on the crystal's structure and ground state.", "At its size, the gap in r²SCAN is typically 20 to 40% too narrow, by our tests, and can be under half the real one."]}, "run_times": {"this_property": ["The learned potential PET-OMat, first guess at the structure, which DFT may not use (10 atoms): 9 s on 4 vCPUs (Intel Xeon).", "The learned potential PET-OMat, screening and relaxations of candidate slabs, 4 runs (at most 128 atoms): from 31 s (1 face) to 3.1 min (14 faces) on 16 vCPUs, summing to 7.0 min.", "r²SCAN relaxation in a fixed cell, 4 runs (cell with vacuum): from 43 s (60 atoms, 3 k-points, 5 steps) to 2.8 min (90 atoms, 6 k-points, 5 steps) on 16 vCPUs (AMD EPYC), summing to 6.5 min.", "r²SCAN single point, 14 runs: from 34 s (60 atoms, 5 k-points, cell with vacuum) to 8.0 min (100 atoms, 28 k-points, cell with vacuum) on 16 vCPUs (AMD EPYC), summing to 42 min.", "r²SCAN single point, 6 runs: from 23 s (10 atoms, 78 k-points) to 74 s (60 atoms, 2 k-points, cell with vacuum) on 4 vCPUs (AMD EPYC), summing to 4.6 min.", "r²SCAN single point with band energies, 2 runs (90 atoms, cell with vacuum): 3.9 min (8 k-points, bands at 15 k-points) and 4.0 min (6 k-points, bands at 17 k-points) on 16 vCPUs (AMD EPYC).", "r²SCAN single point with band energies, 2 runs (10 atoms, bands at 1 k-point): 15 s (49 k-points) and 20 s (100 k-points) on 4 vCPUs (AMD EPYC).", "HSE06 single point with band energies (10 atoms, 100 k-points, bands at 2 k-points): 63 s on 16 vCPUs (AMD EPYC).", "HSE06 single point (60 atoms, 2 k-points, cell with vacuum): 20 min on 16 vCPUs (AMD EPYC).", "HSE06 single point (60 atoms, 5 k-points, cell with vacuum): 31 min on 32 vCPUs (AMD EPYC).", "Together these used 39 vCPU-hours.", "These runs were for 5 cuts of its faces together."]}}